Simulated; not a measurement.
{"formula": "C11H16Cl3N5Pd", "space_group": "P-1", "property": "point defect", "of": {"defect": "Br on Cl's site", "site": ["Cl", "2i", 0.2847, 0.1676, 0.5342]}, "method": {"name": "r²SCAN+rVV10 supercell at one k-point, searched from several starting structures in PBEsol, corrected for its size, and set against HSE06's band edges", "program": "VASP 6.6.1, with our DFT code for the band edges and the permittivity, and pydefect 0.10.1 for the correction"}, "notes": ["Charges from +2 to −2 were calculated, in a supercell of 144 atoms whose images lie 11.0 Å apart. There, at one mean-value k-point, away from Γ, VASP relaxed 17 defect structures with PBEsol, and then, with r²SCAN+rVV10, the best at each charge that the defect held. A relaxation stops, often at its first step in the second functional, once it is predicted to gain under 4 meV more in the first or 8 meV in the second, and that gain is counted. One that runs out of steps may have up to 50 meV left. The size correction (after Kumagai and Oba) uses a static permittivity of 3.1 to 4.5 by axis. Of three sites it is on the one that is lowest at a charge of 0, by 0.06 and 0.17 eV in PBEsol. Its other charges were started only there, and on another site its levels may differ.", "An electron that might trap itself beside it wasn't sought. Only the nearest neighbours are listed, so longer bonds may be left out. In such a compound of Pd, HSE06's gap may be too wide as well as too narrow, and the levels' depths err with it. The edges' error also passes into the formation energies of charged states, and of those with a shallow or localised carrier.", "The remaining notes are on the crystal's structure and ground state.", "In a crystal of molecules, the gap in r²SCAN+rVV10 was typically 35 to 45% narrower than by G₀W₀ in our tests."], "caution": "Some of these results are doubtful; see the notes after them.", "structure": {"cell": {"a": 8.2, "b": 8.446, "c": 11.504, "alpha": 79.25, "beta": 67.91, "gamma": 82.27}, "sites": [["Pd", "2i", 0.1022, 0.3167, 0.4334], ["C", "2i", 0.0083, 0.2031, 0.9653], ["C", "2i", 0.0507, 0.2225, 0.0675], ["C", "2i", 0.0933, 0.2885, 0.8464], ["C", "2i", 0.1764, 0.3273, 0.0528], ["C", "2i", 0.2137, 0.5765, 0.6358], ["C", "2i", 0.2132, 0.4005, 0.8312], ["C", "2i", 0.2547, 0.4183, 0.9352], ["C", "2i", 0.2668, 0.7812, 0.444], ["C", "2i", 0.3538, 0.8976, 0.1489], ["C", "2i", 0.378, 0.9776, 0.2492], ["C", "2i", 0.461, 0.9243, 0.8058], ["N", "2i", 0.0506, 0.5617, 0.6541], ["N", "2i", 0.1038, 0.803, 0.4496], ["N", "2i", 0.2973, 0.4944, 0.7135], ["N", "2i", 0.3174, 0.6767, 0.5346], ["N", "2i", 0.4004, 0.8562, 0.3515], ["H", "2i", -0.0138, 0.4863, 0.733], ["H", "2i", 0.088, 0.8803, 0.0228], ["H", "2i", 0.0835, 0.8863, 0.3799], ["H", "2i", 0.0711, 0.2626, 0.765], ["H", "2i", 0.2119, 0.3395, 0.1323], ["H", "2i", 0.2454, 0.8181, 0.1894], ["H", "2i", 0.2618, 0.0589, 0.2904], ["H", "2i", 0.3496, 0.5035, 0.9235], ["H", "2i", 0.3284, 0.9898, 0.0765], ["H", "2i", 0.3421, 1.0026, 0.8446], ["H", "2i", 0.4186, 0.5292, 0.7009], ["H", "2i", 0.4427, 0.6861, 0.5293], ["H", "2i", 0.4471, 0.8668, 0.733], ["H", "2i", 0.4737, 0.8241, 0.1039], ["H", "2i", 0.4732, 0.8301, 0.8817], ["H", "2i", 0.4835, 0.151, 0.6345], ["Cl", "2i", 0.0538, 0.889, 0.7851], ["Cl", "2i", 0.2847, 0.1676, 0.5342], ["Cl", "2i", 0.3294, 0.4635, 0.284]], "relaxed_in": "r²SCAN+rVV10", "starting_structure": "a measured one from the Crystallography Open Database"}, "values": {"host_band_gap_eV": 3.86, "stable_charges": [0], "transition_levels": [], "formation_energy_with_fermi_level_at_valence_band_top_eV": {"0": -0.02}, "formation_energy_with_fermi_level_in_mid_gap_eV": -0.02, "growth_for_these_energies": {"chemical_potentials_from_elements_at_0_K_eV": {"Br": -1.72, "Cl": -2.33}, "in_equilibrium_with": ["the phases into which the crystal would decompose, in its place", "elemental C", "solid C₃H₆N₆", "solid Pd(NH₃)₄Cl₂·4NH₃", "solid Pd(NH₃)₄Br₂·4NH₃ (structure by analogy)"]}}, "ground_state": {"method": "r²SCAN+rVV10", "program": "our DFT code", "energy_above_hull_meV_per_atom": 199, "magnetic_order": "none"}, "notes_on_the_results": {"notes": ["Aligned by the mean electrostatic potential, HSE06's valence-band top lies 0.69 eV below r²SCAN+rVV10's, and its conduction-band bottom 0.66 eV above r²SCAN+rVV10's, whose gap is 2.51 eV with the supercell's settings. Unless it is said below, a deep level stays put while those edges move, so its depth changes by that edge's shift.", "The defect is neutral at every Fermi level, with no level in the gap.", "At a charge of 0, it has 3 H at 2.36 to 2.87 Å and 1 Pd at 2.44 Å, where Cl had 3 H at 2.30 to 2.77 Å and 1 Pd at 2.33 Å.", "By these energies the crystal can't form from Cl₂, H₂ and N₂ at 1000 K and 1 bar (−1.20 eV for Cl, −0.71 eV for H and −1.03 eV for N), so, of the growths that its competing phases allow, the one that needs the least of those gases is taken, whether or not it is the best. These energies put the crystal 199 meV per atom above its competing phases of other formulas, so it is taken as level with them, which narrows the chemical potentials' range or fixes them.", "No growth is in equilibrium with so unstable a crystal. Its own atoms' chemical potentials are on average 0.20 eV higher than those that are used, and one element's may be many times that, which would shift the formation energies, but not the levels. When neutral it costs about nothing, so it mixes freely with the host.", "The remaining notes are on the crystal's structure and ground state.", "Its volume ends 7% smaller than in the measured structure from which it began. The calculation leaves out thermal and zero-point expansion."], "on_the_method": {"known_error": "This sort of defect wasn't checked systematically, but donors' levels deeper than 0.1 eV were 0.4 eV from measured ones on average, and anion vacancies' 0.6 eV; formation energies were 0.5 eV off for Schottky and Frenkel pairs, nearly all in halides, and a like calculation of neutral oxygen vacancies was 0.8 eV off."}}, "run_times": {"this_property": ["Our DFT code, r²SCAN single point, 2 runs (72 atoms): 17 s (18 k-points) and 48 s (72 k-points) on 16 vCPUs (Intel Xeon).", "Our DFT code, r²SCAN single point with band energies, 4 runs (72 atoms): from 16 s (36 k-points, bands at 4 k-points) to 73 s (18 k-points, bands at 60 k-points) on 16 vCPUs, summing to 3.2 min.", "Our DFT code, HSE06 single point with band energies (72 atoms, 12 k-points, bands at 3 k-points): 5.2 min on 32 vCPUs (Intel Xeon).", "Our DFT code, r²SCAN DFPT Γ-point phonons, permittivity and Born charges with their ground state (72 atoms, 24 k-points, further k-points of its own for the field's response): 7.3 min on 16 vCPUs (Intel Xeon).", "pydefect, finite-size charge corrections, 12 runs: 2 to 4 s each on 4 vCPUs (Intel Xeon), summing to 27 s.", "Its runs, timed or not, include those on the perfect crystal, and any on an element, but not those behind its hull of competing phases."]}}